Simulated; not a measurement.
{"formula": "K2Zr3Cl9", "space_group": "C2/m", "property": "orbital make-up of the electronic states", "method": {"name": "r²SCAN+rVV10, with Löwdin's projections of the states", "program": "our DFT code", "known_error": "In our tests on 61 crystals, our DFT code and VASP agreed within 0.05 eV on a centre and 1 point on a share nine times in ten, but another choice of orbitals often changes a share by 10 to 60% of itself, and typically moves a centre by 0.1 eV, or by 0.3 for an early metal's d and 0.7 for a metal's p."}, "notes": ["Our DFT code projects the states on free atoms' orbitals, made orthogonal by Löwdin's method, and our own script averages over energy, so counts and shares are approximate.", "A shell's centre is the mean energy of the middle 80% of its filled states, over all its element's atoms, and its marks are the means around their 10% and 90% points. Its count includes its share of the bonds, so a formally empty shell has one too.", "Energies are from the valence-band top, and states are counted down to −17 eV. A shell may have gaps between its marks, so its centre is a mean and needn't be a level. Weight in a distant band can pull a mark far out, and the centre too.", "The shares of the highest filled and the lowest empty state are means over any states that are degenerate with them. Those within 0.3 eV can differ, since a flatter band nearby can outweigh that state.", "The rest of the states lies in shells that aren't named, such as most elements' outer s, or in no orbital, as between the atoms. Most metals' empty p shells aren't projected on, so their neighbours' counts and shares take in part of that weight.", "The remaining notes are on the crystal's structure and ground state.", "Without a U, the gap in r²SCAN+rVV10 of a compound with moments on an open d shell can be several times too narrow.", "r²SCAN+rVV10 can choose the wrong magnetic order, or give one to a crystal that really has none."], "caution": "The crystal's structure or ground state is in some doubt; see the notes after the results.", "values": {"filled_shells": {"K 3p": {"electrons_per_atom": 6.0, "centre_eV": -13.94, "lower_mark_eV": -14.0, "upper_mark_eV": -13.8}, "Zr 4d": {"electrons_per_atom": 2.7, "centre_eV": -3.03, "lower_mark_eV": null, "upper_mark_eV": -0.2}, "Cl 3p": {"electrons_per_atom": 5.5, "centre_eV": -4.44, "lower_mark_eV": -5.8, "upper_mark_eV": -3.2}}, "shares_within_0.3_eV_of_the_valence_band_top_percent": {"Zr 4d": 83, "Cl 3p": 11, "the rest": 6}, "shares_within_0.3_eV_of_the_conduction_band_bottom_percent": {"Zr 4d": 84, "Cl 3p": 10, "the rest": 6}, "shares_of_the_highest_filled_state_percent": {"Zr 4d": 83, "Cl 3p": 12, "the rest": 5}, "shares_of_the_lowest_empty_state_percent": {"Zr 4d": 86, "Cl 3p": 11, "the rest": 4}, "other_spins_edge_below_the_valence_band_top_eV": 0.22, "other_spins_edge_above_the_conduction_band_bottom_eV": 0.46, "top_and_bottom_have_opposite_spins": false}, "structure": {"cell": {"a": 10.259, "b": 16.811, "c": 9.508, "beta": 115.14}, "sites": [["K", "8j", 0.1026, 0.1632, 0.3157], ["Zr", "4i", 0.3696, 0, 0.151], ["Zr", "8j", 0.1507, 0.402, 0.1534], ["Cl", "4g", 0, 0.2841, 0], ["Cl", "4i", 0.166, 0, 0.6626], ["Cl", "4i", 0.2236, 0, 0.3113], ["Cl", "8j", 0.0274, 0.3934, 0.3341], ["Cl", "8j", 0.1914, 0.1086, 0.9943], ["Cl", "8j", 0.1813, 0.207, 0.6669]], "relaxed_in": "r²SCAN+rVV10", "starting_structure": "a calculated one from the Alexandria database"}, "ground_state": {"method": "r²SCAN+rVV10", "program": "our DFT code", "energy_above_hull_meV_per_atom": 41, "magnetic_order": "ferromagnetic", "kind_of_order_is_decided_in_this_method": false}, "notes_on_the_results": {"notes": ["Part of Zr 4d lies far down, among the s bands, which pull its lower mark down to −7.6 eV, so that isn't given as a value.", "The highest energy at which K 3p holds most of the states is −13.76 eV, and the next band begins 7.25 eV above that.", "The remaining notes are on the crystal's structure and ground state.", "The magnetic order is undecided, since no other order was obtained on this structure.", "A distortion to a lower symmetry shifts atoms by up to 0.04 Å, which is averaged out in the structure that is given."]}, "run_times": {"this_property": ["Our DFT code, r²SCAN+rVV10 single point with density of states (28 atoms, 4×4×4 k-mesh, 7×7×7 k-mesh for the density of states, spin-polarised): 11 min on 16 vCPUs (Intel Xeon)."]}}